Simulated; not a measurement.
{"formula": "AgPbSbS3", "space_group": "P2_1/c", "property": "relaxed structure and formation energy", "method": {"name": "r²SCAN", "program": "dft", "known_error": "On compounds other than oxides and halides in our tests, it missed measured formation enthalpies by 0.06 eV per atom and volumes by 1.6% on average. Its competing phases and elements may have used any of our builds. Put on one zero, their energies agreed within 0.13 meV per atom in nine of ten, but about one magnetic run in fifty ended in another state."}, "notes": ["A learned potential took the relaxation's first steps, and DFT finished it. No distortion of lower symmetry was looked for, except any that an order of spins or orbitals brings, so the crystal may be unstable against one.", "The values with spin–orbit coupling rest on a further run, with no atom moved. All the others leave it out. In our tests on four compounds of Pb, formation energies lay 0.12 eV per atom below measured enthalpies on average without the coupling, and 0.03 below with it.", "The hull is built from a list of measured and predicted phases of these elements, in the same method. Most of those were relaxed by a learned potential and then loosely by DFT, which in a few left the potential's cell as it was.", "In our tests the cohesive energies of 22 transition metals missed by 0.4 eV per atom on average, and a compound carries its elements' errors in proportion.", "Without spin–orbit coupling, which lowers free atoms of Tl, Pb, Bi and Po, the cohesive energy is too high.", "A label such as S1 counts that element's sites, in the structure's order.", "The formation energy is relative to fcc Ag, fcc Pb, rhombohedral Sb and orthorhombic S₈.", "r²SCAN puts Cu's and Ag's filled d levels too high, so such a compound's gap is typically 0.6 to 1.1 eV too narrow, and can close.", "With spin–orbit coupling a gap in r²SCAN is usually too narrow, so it needn't be nearer the real one than the gap without."], "caution": "Some of these results are doubtful; see the notes after them.", "values": {"formation_energy_eV_per_atom": -0.351, "energy_above_hull_meV_per_atom": 48, "cohesive_energy_eV_per_atom": 3.2, "band_gap_eV": 0.93, "gap_is_direct": false, "least_direct_gap_eV": 1.0, "density_g_per_cm3": 6.08, "volume_Å3_per_atom": 24.27, "magnetic_order": "none", "formation_energy_with_spin_orbit_eV_per_atom": -0.306, "band_gap_with_spin_orbit_eV": 0.7, "least_direct_gap_with_spin_orbit_eV": 0.73, "dimensions_of_bonding": 3, "is_polar": false, "nearest_neighbours_Å": {"Sb–S": 2.46, "Ag–S": 2.59, "Pb–S": 2.87}, "neighbours": {"Ag": "6 S at 2.59 to 3.35 Å [AgS₆ octahedron, uneven bonds, angles 73 to 104°]", "Pb": "6 S at 2.87 to 3.14 Å [PbS₆ octahedron, angles 75 to 102°]", "Sb": "6 S (3 at 2.46 to 2.55 and 3 at 3.13 to 3.33 Å) [SbS₃ trigonal pyramid]", "S1": "2 Sb at 2.52 and 3.13 Å, 3 Pb (1 at 2.87, 1 at 2.93 and 1 at 3.01 Å) and 1 Ag at 3.08 Å", "S2": "2 Sb at 2.46 and 3.33 Å, 3 Ag (1 at 2.59, 1 at 2.80 and 1 at 3.11 Å) and 1 Pb at 3.14 Å", "S3": "2 Sb at 2.55 and 3.32 Å, 2 Ag at 2.59 and 3.35 Å and 2 Pb at 2.91 and 3.01 Å"}, "shortest_distances_of_other_pairs_Å": {"Ag–Ag": 3.89, "Ag–Pb": 3.92, "Pb–Sb": 3.94, "Ag–Sb": 3.99}, "lowest_mixture_of_other_formulas": [{"formula": "Pb5Sb4S11", "space_group": "P2_1/c", "share_of_atoms": 0.556, "formation_energy_eV_per_atom": -0.499, "structure_is_from": "the Materials Project"}, {"formula": "Ag3SbS3", "space_group": "P2_1/c", "share_of_atoms": 0.389, "formation_energy_eV_per_atom": -0.218, "structure_is_from": "the Materials Project"}, {"formula": "PbS", "space_group": "Fm-3m", "share_of_atoms": 0.056, "formation_energy_eV_per_atom": -0.666, "structure_is_from": "the Materials Project"}], "energy_above_that_mixture_meV_per_atom": 48}, "measured": ["Measured: band gap 1.5 eV (freieslebenite).", "Measured: density 6.2 g/cm³ (freieslebenite, monoclinic).", "Measured: density 6.194 g/cm³ (freieslebenite, monoclinic, calculated from X-ray cell).", "Measured: density 6.3 g/cm³ (freieslebenite).", "Measured: volume 23.67 Å³/atom (diffraction).", "Measured: volume 23.86 Å³/atom (diffraction)."], "structure": {"cell": {"a": 5.806, "b": 12.06, "c": 8.325, "beta": 92.16}, "sites": [["Ag", "4e", 0.2322, 0.078, 0.1308], ["Pb", "4e", 0.2609, 0.0817, 0.6483], ["Sb", "4e", 0.2639, 0.7477, 0.1089], ["S", "4e", 0.2294, 0.5934, 0.9049], ["S", "4e", 0.2443, 0.5879, 0.4337], ["S", "4e", 0.3022, 0.2186, 0.3631]], "relaxed_in": "r²SCAN", "before_relaxation": {"source": "a calculated one from the Materials Project", "space_group": "P2_1/c", "cell": {"a": 5.855, "b": 12.184, "c": 8.198, "beta": 91.81}, "sites": [["Ag", "4e", 0.2317, 0.0908, 0.1021], ["Pb", "4e", 0.2676, 0.0797, 0.6395], ["Sb", "4e", 0.2492, 0.7492, 0.1107], ["S", "4e", 0.2285, 0.5955, 0.8891], ["S", "4e", 0.2351, 0.5882, 0.4165], ["S", "4e", 0.319, 0.2263, 0.3561]]}}, "notes_on_the_results": {"notes": ["Through its 6 S, Ag shares edges with 2 Ag, 5 Pb and 5 Sb, and corners with 4 Ag (Ag–S–Ag 159 to 163°) and 2 Sb. Through its 6 S, Pb shares edges with 5 Ag, 2 Pb and 5 Sb, and corners with 4 Pb (Pb–S–Pb 159 to 162°) and 2 Sb. Through its 6 S, Sb shares edges with 5 Ag, 5 Pb and 2 Sb, and corners with 2 Ag, 2 Pb and 2 Sb (Sb–S–Sb 163°).", "Another structure of this formula, a measured one (COD 9011427) in space group P2_1/c too but with its atoms arranged differently, lies 41 meV per atom below the crystal. That structure has a formation energy of −0.393 eV per atom and 24.7 Å³ per atom, and is listed with 24 atoms in its primitive cell. On its own mesh of k-points, that structure's gap is 1.5 eV in r²SCAN.", "No moments survive from a start with parallel spins.", "The band gap is indirect, from a point near k = (0.46, 0, 0.14) to a point near k = (0.5, 0.38, 0). At their nearest, the two edges' k-points lie 0.23 Å⁻¹ apart. The least direct gap lies at a point near k = (0.5, 0.33, 0). Here k is in the reciprocal axes of the conventional cell.", "Its band edges weren't searched for again with spin–orbit coupling, so its gap with that may be too wide."]}, "run_times": {"relaxation_and_ground_state": ["The learned potential PET-MAD, first guess at the structure, which DFT may not use (24 atoms): 14 s on 4 vCPUs (AMD EPYC).", "r²SCAN single point, 2 runs (24 atoms): 14 s (24 k-points) and 37 s (16 k-points, spin-polarised) on 4 vCPUs (AMD EPYC).", "r²SCAN single point (24 atoms, 84 k-points): 16 s on 16 vCPUs (AMD EPYC).", "r²SCAN relaxation (24 atoms, 16 k-points, 9 steps): 26 s on 16 vCPUs (AMD EPYC).", "r²SCAN single point with band energies, 3 runs (24 atoms, 48 k-points): from 13 s (bands at 10 k-points) to 30 s (bands at 102 k-points) on 16 vCPUs (AMD EPYC), summing to 63 s.", "r²SCAN+SOC single point with band energies (24 atoms, 24 k-points, bands at 15 k-points): 36 s on 16 vCPUs (AMD EPYC).", "Together these used 42 vCPU-minutes."]}}